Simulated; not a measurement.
{"formula": "Na3MnRh2S6", "space_group": "C2/m", "property": "Bader charges", "method": {"name": "r²SCAN, with Bader's analysis of the density", "program": "our DFT code", "known_error": "In our tests on over 100 crystals, our DFT code's and VASP's mean charges of an element differed by 0.01 e in the median, and by about 0.3 e at most, in perchlorates, where our DFT code's match a calculation with all the electrons."}, "notes": ["Sites are numbered by element in the order of the structure's list, and are given only where an element's atoms differ by 0.05 e or more.", "A Bader charge is not an oxidation state: in a salt it's usually smaller, and in an alloy it also counts how the atoms share the space.", "Our own script averages the atoms' charges, and gives any maximum of the density on a bond between two like atoms of a non-metal or metalloid to those atoms.", "The remaining notes are on the crystal's structure and ground state.", "r²SCAN can choose the wrong magnetic order, or give one to a crystal that really has none."], "caution": "The crystal's structure or ground state is in some doubt; see the notes after the results.", "values": {"mean_charges_e": {"Na": 0.85, "Mn": 1.34, "Rh": 0.64, "S": -0.87}, "charges_of_unlike_sites_e": {"S1": -0.91, "S2": -0.84}, "mean_basin_volumes_Å3": {"Na": 9.0, "Mn": 10.3, "Rh": 14.2, "S": 24.8}}, "structure": {"cell": {"a": 6.285, "b": 10.718, "c": 6.735, "beta": 108.7}, "sites": [["Na", "2a", 0, 0, 0], ["Na", "4g", 0, 0.3347, 0], ["Mn", "2d", 0, 0.5, 0.5], ["Rh", "4h", 0, 0.1666, 0.5], ["S", "4i", 0.2177, 0, 0.7056], ["S", "8j", 0.236, 0.3326, 0.6916]], "relaxed_in": "r²SCAN", "starting_structure": "a calculated one from the Alexandria database"}, "ground_state": {"method": "r²SCAN", "program": "our DFT code", "energy_above_hull_meV_per_atom": 27, "magnetic_order": "antiferromagnetic"}, "notes_on_the_results": {"notes": ["The remaining notes are on the crystal's structure and ground state.", "Calculated moments can open a gap as narrow as this crystal's in one that is really a metal, as r²SCAN's do in TaSe₂, though a real gap may also be wider."]}, "run_times": {"this_property": ["Our DFT code, r²SCAN single point with Bader charges (24 atoms, 256 k-points, spin-polarised): 84 s on 16 vCPUs (Intel Xeon)."]}}